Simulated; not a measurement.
{"formula": "Sr5Pd2Ag", "space_group": "I4/mcm", "property": "optical response and colour of a metal", "method": {"name": "r²SCAN", "program": "dft", "known_error": "In our tests on 21 metals, its reflectance near 633 nm missed the measured one by 4 percentage points in the median, but by 19 to 28 in copper, TiN and AuAl₂, and in an earlier test by 38 in VN."}, "notes": ["The spectrum is that of independent particles, without local fields or spin–orbit coupling. The free electrons' damping isn't calculated, but taken as 0.1 eV. The transitions between bands are smeared by 0.1 eV, and their lifetimes, which would smooth peaks and dips, are left out.", "A reflectance is a flat surface's at normal incidence, and the colour is that of its mirror reflection in daylight. They and ε are means over polarisations. The film is free-standing and has that mean ε, and the sunlight is AM1.5G. The sphere is far smaller than the wavelength, and a value for a range is a mean over photon energy.", "The lowest plasmon is taken as the first energy at which ε₁ rises through zero with an ε₂ under 2, or under 5 if that zero is sharp. The strongest peak of energy loss can lie far higher."], "structure": {"cell": {"a": 8.249, "c": 15.546}, "sites": [["Sr", "4c", 0, 0, 0], ["Sr", "16l", 0.1692, 0.6692, 0.1359], ["Pd", "8h", 0.3782, 0.8782, 0], ["Ag", "4a", 0, 0, 0.25]], "relaxed_in": "r²SCAN", "starting_structure": "a calculated one from the Alexandria database"}, "values": {"unscreened_plasma_energy_of_free_electrons_eV": 2.41, "least_unscreened_plasma_energy_over_polarisations_eV": 2.25, "polarisation_of_plasmon_and_onset": "along c", "lowest_plasmon_eV": 6.48, "interband_onset_eV": null, "reflectance_percent": {"450 nm": 48, "550 nm": 58, "633 nm": 59, "650 nm": 60}, "permittivity_at_633_nm": {"ε1": -6.0, "ε2": 11}, "interband_ε2": {"0.5 eV": 55, "0.75 eV": 35, "1 eV": 26, "1.25 eV": 18, "1.5 eV": 17, "2 eV": 11, "3 eV": 4.9, "5 eV": 2.5}, "plasmonic_quality_−ε1/ε2_at_633_nm": 0.53, "colour_CIELAB": {"L*": 80, "a*": 0, "b*": 9, "C*": 9}, "sunlight_absorbed_by_an_opaque_piece_percent": 42, "daylight_through_a_10_nm_film_percent": 43, "width_of_hyperbolic_range_eV": 0.0, "absorption_of_a_small_sphere_in_water_um2_per_um3": {"400 to 700 nm": 38, "700 to 1350 nm": 7.7}, "mean_interband_ε2_from_800_to_2500_nm": 28}, "ground_state": {"method": "r²SCAN", "program": "dft", "energy_above_hull_meV_per_atom": 5, "magnetic_order": "none"}, "notes_on_the_results": {"notes": ["The free electrons' plasma energy is 2.41 eV (2.2 across c and 2.7 along c). The plasmon is given for light polarised along c, where the crystal conducts best. That polarisation's ε₁ first rises through zero at 3.60 eV, but with an ε₂ of 4.2 that is too damped to count as a plasmon. With such a loss a zero counts only if its width is under a fifth of its energy, and this one's width is 2.31 eV. The lowest zero that is sharp, or has little loss, is the plasmon at 6.48 eV. By axis, the lowest plasmons are: 5.99 eV across c and 6.48 eV (a zero at 3.60 eV is too damped) along c.", "For light polarised along c, the ε₂ of the transitions between bands is already over 1 at 0.3 eV, the lowest energy that is looked at, so no onset is given. A clear window, in which it stays under 1 just above the plasmon, is looked for only where the plasmon lies under 5 eV.", "At 633 nm, depending on the polarisation, it reflects 58% across c and 62% along c, a contrast of 4 points.", "Between 0.5 and 5 eV, a small sphere of it in water absorbs with its most prominent peak at 4.94 eV, where its cross-section for each volume is 109 μm² per μm³ and ε is −1.3 + 2.7i for the polarisation that absorbs most. The sphere's plasmon needs ε₁ near −3.5 and a small ε₂.", "From 6.60 eV to 7.40 eV, ε₁ is negative for one polarisation and positive for another, and that is the widest of several such stretches. But to count as hyperbolic it has to be larger in size than ε₂ in both, and no such range is 0.05 eV wide. Within that stretch it comes nearest at 6.72 eV, where ε is 0.24 + 1.8i across c and −0.15 + 1.8i along c."]}, "run_times": {"this_property": ["r²SCAN single point with independent-particle optics (16 atoms, 147 k-points, 318 bands, k·p interpolation between the k-points): 3.6 min on 4 vCPUs (AMD EPYC)."]}}